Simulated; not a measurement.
{"formula": "Ba5Nb4O15", "space_group": "P-3m1", "property": "infrared spectrum", "method": {"name": "r²SCAN, from the harmonic vibrations at Γ and the Born charges", "program": "dft", "known_error": "In our tests of r²SCAN on 200 measured infrared and Raman lines of 41 crystals, half of the frequencies were within 1.6% and nine in ten within 7%, soft ones worst, but no intensity was compared with a measurement."}, "notes": ["By symmetry, the optical modes are 8A1g + 10Eg, seen in Raman spectra alone; 10A2u + 13Eu, seen in infrared spectra alone; and 3A1u + 2A2g, seen in neither.", "The lines are at their harmonic, transverse frequencies. Stability away from Γ wasn't calculated. Only some are described one by one, mostly the strongest. Intensities are areas, averaged over directions and for a mole of the formula as it's written. A relative one has the largest as 100. Brackets give the direction of the field that is absorbed. Only the main shares of the kinetic energy are given. A line with no motion named may still stretch bonds.", "The remaining notes are on the crystal's structure and ground state.", "In a wide-gap oxide of Ti, V, Nb, Ta, Mo or W, the gap in r²SCAN is typically 0 to 15% below the measured edge of absorption, by our tests."], "structure": {"cell": {"a": 5.811, "c": 11.821}, "sites": [["Ba", "1a", 0, 0, 0], ["Ba", "2d", "1/3", "2/3", 0.2083], ["Ba", "2d", "1/3", "2/3", 0.5708], ["Nb", "2c", 0, 0, 0.317], ["Nb", "2d", "1/3", "2/3", 0.8948], ["O", "3e", 0.5, 0, 0], ["O", "6i", 0.1634, 0.8366, 0.3871], ["O", "6i", 0.1696, 0.8304, 0.8082]], "relaxed_in": "r²SCAN", "starting_structure": "a measured one from the Crystallography Open Database"}, "values": {"infrared_active_lines": 23, "strongest_line_cm-1": 107, "its_intensity_km_per_mol": 6130, "total_intensity_km_per_mol": 31549, "highest_polar_longitudinal_frequency_cm-1": 855, "lines": [{"frequency_cm-1": 66, "symmetry": "Eu (⊥ c)", "relative_intensity": 29, "raman_active": false, "kinetic_energy": "Ba 71%, O 21%"}, {"frequency_cm-1": 107, "symmetry": "Eu (⊥ c)", "relative_intensity": 100, "raman_active": false, "kinetic_energy": "O 56%, Ba 38%"}, {"frequency_cm-1": 111, "symmetry": "Eu (⊥ c)", "relative_intensity": 42, "raman_active": false, "kinetic_energy": "Ba 75%, O 22%"}, {"frequency_cm-1": 188, "symmetry": "Eu (⊥ c)", "relative_intensity": 48, "raman_active": false, "kinetic_energy": "Nb 67%, O 23%"}, {"frequency_cm-1": 237, "symmetry": "Eu (⊥ c)", "relative_intensity": 27, "raman_active": false, "kinetic_energy": "O 78%, Nb 21%"}, {"frequency_cm-1": 314, "symmetry": "A2u (∥ c)", "relative_intensity": 57, "raman_active": false, "kinetic_energy": "O 66%, Nb 31%"}, {"frequency_cm-1": 537, "symmetry": "Eu (⊥ c)", "relative_intensity": 69, "raman_active": false, "kinetic_energy": "O 94%", "motion": "stretches Nb–O"}, {"frequency_cm-1": 558, "symmetry": "A2u (∥ c)", "relative_intensity": 53, "raman_active": false, "kinetic_energy": "O 91%", "motion": "stretches Nb–O"}, {"frequency_cm-1": 693, "symmetry": "Eu (⊥ c)", "relative_intensity": 55, "raman_active": false, "kinetic_energy": "O 83%, Nb 17%", "motion": "stretches Nb–O"}, {"frequency_cm-1": 849, "symmetry": "A2u (∥ c)", "relative_intensity": 2, "raman_active": false, "kinetic_energy": "O 95%", "motion": "stretches Nb–O"}], "all_absorbing_lines_cm-1": [66, 94, 107, 111, 121, 131, 135, 148, 188, 221, 237, 272, 314, 351, 410, 413, 421, 478, 537, 558, 693, 779, 849], "their_relative_intensities": [29, 9, 100, 42, 1, 3, 0, 1, 48, 2, 27, 4, 57, 0, 0, 0, 1, 11, 69, 53, 55, 2, 2]}, "ground_state": {"method": "r²SCAN", "program": "dft", "energy_above_hull_meV_per_atom": 0, "magnetic_order": "none"}, "notes_on_the_results": {"notes": ["The Born charges, as means over directions and each element's atoms, are 2.87 for Ba, 6.50 for Nb and −2.69 for O."]}, "run_times": {"this_property": ["r²SCAN DFPT Γ-point phonons, permittivity and Born charges with their ground state (24 atoms, 36 k-points, 48-point k-mesh for the field's response in a reduced basis): 6.7 min on 16 vCPUs (AMD EPYC).", "r²SCAN DFPT Γ-point phonons with their ground state (24 atoms, 144 k-points): 30 min on 16 vCPUs (AMD EPYC).", "Together these used 9.8 vCPU-hours."]}}